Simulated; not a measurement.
{"formula": "Ce2Mo2C3", "space_group": "C2/m", "property": "surface energy and work function", "of": {"face": "(1 0 0)", "termination": "half a plane of C, with Ce at 1.14 Å beneath it as cut"}, "method": {"name": "r²SCAN on a slab", "program": "dft", "known_error": "In our r²SCAN tests, work functions were 0.2 eV too low on average and up to 0.7 (37 faces of 16 crystals), and five elements' mean surface energies within 21% of measurement; compounds' are untested."}, "notes": ["The slab has no spin, so any moment that Ce would take up at the face is left out.", "The surface stress is rough: in our test on one face of a metal, it went from 0.8 to 1.9 N/m with the mesh and the thickness.", "The cut leaves half of one plane on each side, and a face that ends in a whole plane can have very different values.", "The cut breaks 20.7 Ce–Mo (3.40 Å), 10.4 Ce–C (2.62 Å), 5.2 Ce–Ce (3.33 Å) and 5.2 Mo–C (2.04 Å) bonds per nm², for the two new faces together.", "The slab is bare and stoichiometric. A learned potential (PET-OMat) chose its cut and starting positions, from which r²SCAN relaxed it. A reconstruction may have been missed, and no other thickness was tried.", "The remaining notes are on the crystal's structure and ground state.", "r²SCAN leaves the 4f electron of trivalent Ce at the Fermi level, which can make an insulator a metal. A partly filled 4f shell has several states in r²SCAN, and a calculation can end in one that is up to 0.1 eV per atom above the lowest."], "caution": "The crystal's structure or ground state is in some doubt; see the notes after the results.", "structure": {"cell": {"a": 12.16, "b": 3.352, "c": 5.765, "beta": 115.28}, "sites": [["Ce", "4i", 0.3964, 0, 0.196], ["Mo", "4i", 0.1592, 0, 0.3244], ["C", "2a", 0, 0, 0], ["C", "4i", 0.2524, 0, 0.7387]], "relaxed_in": "r²SCAN", "starting_structure": "a calculated one from the Materials Project", "slab": {"atoms": 42, "thickness_A": 16.5, "surface_cell": {"a": 3.35, "b": 11.53, "gamma": 90.0}}}, "values": {"surface_energy_J_per_m2": 2.09, "work_function_eV": 3.66, "tensile_surface_stress_averaged_over_directions_N_per_m": 0.2, "outer_atoms_move_out_from_slab_middle_A": {"C": -0.34}}, "ground_state": {"method": "r²SCAN", "program": "dft", "energy_above_hull_meV_per_atom": 0, "magnetic_order": "none"}, "notes_on_the_results": {"notes": ["Another cut of this face gives 2.09 J/m², as the mean of its two sides.", "The remaining notes are on the crystal's structure and ground state.", "Learned potentials relaxed some other structures of this formula and put them higher, and DFT didn't calculate them, so one may still be lower."]}, "run_times": {"this_property": ["The learned potential PET-OMat, first guess at the structure, which DFT may not use (7 atoms): 7 s on 4 vCPUs (Intel Xeon).", "The learned potential PET-OMat, screening and relaxations of candidate slabs, 3 runs (at most 112 atoms): from 36 s (1 face) to 3.3 min (14 faces) on 16 vCPUs (AMD EPYC), summing to 4.8 min.", "r²SCAN relaxation in a fixed cell, 4 runs (cell with vacuum): from 26 s (21 atoms, 77 k-points, 6 steps) to 2.5 min (21 atoms, 66 k-points, 7 steps) on 16 vCPUs, summing to 7.5 min.", "r²SCAN single point, 8 runs: from 27 s (7 atoms, 2,040 k-points) to 2.0 min (42 atoms, 85 k-points, cell with vacuum) on 16 vCPUs (Intel Xeon), summing to 8.1 min.", "Together these used 5.4 vCPU-hours.", "These runs were for 4 cuts of its faces together."]}}